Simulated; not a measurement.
{"formula": "BiAlIrO6", "space_group": "P-31c", "property": "magnetic ordering temperature, exchange couplings and magnons", "method": {"name": "r²SCAN linear response, with a classical Monte Carlo", "program": "The DFT code and UppASD 6.0.2", "known_error": "On insulators it came within a fifth of the measured ordering temperature for 10 of 16 in our first test, but within a quarter for only 3 of 11 in a second, where it gave 0.5 to 5 times the measured one."}, "notes": ["These values belong to the calculated collinear order, which may well not be the real one, and another order would have others.", "The spins are turned slightly, with all the electrons free to relax, and the energy is mapped on E = −Σ J e·e over pairs of unit vectors, so a positive J favours parallel spins.", "The response is on a k-mesh of 64 points, with 372 empty bands and a smearing of 0.05 eV.", "The model leaves out anisotropy, which can hold a collinear order against a small gain.", "The Curie–Weiss temperature is much rougher than an ordering temperature, and can have the wrong sign where couplings compete.", "A coupling's neighbours are the number of such pairs that an atom of its first site has, on average.", "With the same couplings, quantum spins S would have mean-field and Curie–Weiss temperatures (S + 1)/S times as large as these classical ones.", "The values leave out spin–orbit coupling.", "The remaining notes are on the crystal's structure and ground state.", "The magnetic orders were compared without spin–orbit coupling, which is strong on Ir, and can change which is lowest.", "r²SCAN can choose the wrong magnetic order, or give one to a crystal that really has none."], "caution": "Some of these results are doubtful; see the notes after them.", "values": {"neel_temperature_K": null, "mean_field_temperature_K": null, "curie_weiss_temperature_K": -514, "model_keeps_the_order": false, "magnon_bandwidth_meV": null, "mean_spins_with_what_they_induce_μB": {"Ir": 2.59}, "chief_couplings": [{"pair": "Ir–Ir", "distance_Å": 5.06, "neighbours": 2, "spins": "parallel", "J_meV": -17.4}, {"pair": "Ir–Ir", "distance_Å": 5.06, "neighbours": 4, "spins": "opposed", "J_meV": -9.6}, {"pair": "Ir–Ir", "distance_Å": 5.72, "neighbours": 2, "spins": "parallel", "J_meV": -9.5}, {"pair": "Ir–Ir", "distance_Å": 5.72, "neighbours": 4, "spins": "half opposed", "J_meV": -5.8}, {"pair": "Ir–Ir", "distance_Å": 7.64, "neighbours": 4, "spins": "opposed", "J_meV": -4.4}, {"pair": "Ir–Ir", "distance_Å": 7.64, "neighbours": 2, "spins": "opposed", "J_meV": -2.7}, {"pair": "Ir–Ir", "distance_Å": 9.16, "neighbours": 12, "spins": "33% opposed", "J_meV": {"from": -0.6, "to": 1.3}}, {"pair": "Ir–Ir", "distance_Å": 10.12, "neighbours": 2, "spins": "parallel", "J_meV": 1.6}, {"pair": "Ir–Ir", "distance_Å": 10.12, "neighbours": 4, "spins": "parallel", "J_meV": 0.1}]}, "structure": {"cell": {"a": 5.059, "c": 9.834}, "sites": [["Bi", "2b", 0, 0, 0], ["Al", "2c", "1/3", "2/3", 0.25], ["Ir", "2d", "2/3", "1/3", 0.25], ["O", "12i", 0.0043, 0.3724, 0.1434]], "relaxed_in": "r²SCAN", "starting_structure": "a calculated one from the Alexandria database"}, "ground_state": {"method": "r²SCAN", "program": "dft", "energy_above_hull_meV_per_atom": 24, "magnetic_order": "antiferromagnetic"}, "notes_on_the_results": {"notes": ["In this calculation it has a gap of only 0.10 eV. That is judged on a k-mesh, between whose points so narrow a gap may close. The moment on O (0.16 μB) counts as induced, and not as a spin.", "All of one atom's couplings add up to: Ir +15.9 meV. In such a sum each counts as positive where it favours this order. The model fades them out between 7 and 14 Å, and each sum is of the faded ones, though the chief couplings are given whole. Pairs that the crystal's symmetry relates have different couplings in this order, which no Heisenberg model on a rigid lattice would give. The couplings are therefore averaged, and then add up to: Ir +35.8 meV. In the model, parallel spins lie 84 meV per spin above this order, with the structure held.", "Cooled in UppASD, the model ends in a spiral or canted state, 0.12 meV per spin below this order. That gain is 0.7% of the cooled state's energy. In that state the Ir–Ir pairs at 5.06 Å that are parallel in this order have a mean cosine of −0.35, and the Ir–Ir pairs at 7.64 Å that are opposed in this order have a mean cosine of −0.05. That is for the averaged couplings. With those that were calculated, a small turn lowers this order's energy markedly, so a canted state or another order may lie lower.", "In a classical Monte Carlo (UppASD) the cooled state orders at 37 K, against 139 K in mean field. Since that state isn't the collinear order that was calculated, neither of its temperatures is given as a value. Couplings from small turns may not hold so far from the calculated order, so they suggest only that turning some spins would lower it.", "The remaining notes are on the crystal's structure and ground state.", "Without a U, the gap in r²SCAN of a compound with moments on an open d shell can be several times too narrow."]}, "run_times": {"this_property": ["r²SCAN single point (36 atoms, 45 k-points, spin-polarised, light settings): 11 s on 16 vCPUs (AMD EPYC).", "r²SCAN single point with exchange couplings (36 atoms, 64 k-points, spin-polarised): 16 min on 16 vCPUs (AMD EPYC).", "UppASD, classical Heisenberg Monte Carlo temperature scan with the model's ground state and spin waves (4 spins and 220 couplings per cell, supercells of some thousands of spins): 36 s on 16 vCPUs (AMD EPYC).", "Together these used 4.6 vCPU-hours."]}}